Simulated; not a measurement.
{"formula": "Cr2Pd8Cu", "space_group": "C2/m", "property": "altermagnetism and spin splitting", "method": {"name": "r²SCAN", "program": "dft", "known_error": "Its classing of a given order agreed with a second analysis for all 137 antiferromagnets in our tests, so it is as sure as the calculated order and structure."}, "notes": ["In the calculated order, spins are opposed in all of the Cr–Cr pairs at 2.82 Å and in none at 3.94 Å. The real crystal's pattern can be another.", "The remaining notes are on the crystal's structure and ground state.", "r²SCAN puts the magnetic metals Cr, Fe and Co too low in energy beside many of their compounds, so one that has been made can seem unstable, most of all where that element is among its competing phases.", "r²SCAN can give a metal moments that are too large, or that the real one lacks, and can choose the wrong order."], "structure": {"cell": {"a": 13.761, "b": 3.94, "c": 6.135, "beta": 106.53}, "sites": [["Cr", "4i", 0.274, 0, 0.3596], ["Pd", "4i", 0.095, 0, 0.4549], ["Pd", "4i", 0.18, 0, 0.9164], ["Pd", "4i", 0.3598, 0, 0.8091], ["Pd", "4i", 0.4551, 0, 0.2694], ["Cu", "2a", 0, 0, 0]], "relaxed_in": "r²SCAN", "starting_structure": "a calculated one from the Alexandria database"}, "values": {"is_altermagnet": false, "largest_spin_moment_within_a_sphere_μB": 3.19}, "ground_state": {"method": "r²SCAN", "program": "dft", "energy_above_hull_meV_per_atom": 24, "magnetic_order": "antiferromagnetic"}, "notes_on_the_results": {"notes": ["It isn't an altermagnet, since a translation takes one spin's atoms to the other's, which makes the two spins' bands the same at every k-point. None of the orders that were searched is one."]}}